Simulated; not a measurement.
{"formula": "HfWCr", "space_group": "Imma", "property": "magnetocrystalline anisotropy and orbital moments", "method": {"name": "r²SCAN with spin–orbit coupling, in the projected form, by second variation, summed by tetrahedra, without the spins' canting", "program": "dft", "known_error": "On 20 ferromagnetic metals in our tests, given their measured structures and orders, it had the measured easy direction for 16 and the anisotropy constant within a factor of two for 10, but another order can reverse its sign. r²SCAN has no unique form for spins that can tilt. On 60 random magnets with small cells, in the DFT code but with smearing, older PAW data and coarser k-meshes, the spin–orbit part in its multicollinear form, which we trust less, differed from the projected form's by a median of 21%, and had the other sign for 6."}, "notes": ["With so heavy an element, second variation can be a third off a self-consistent result.", "The anisotropy is for 0 K, and includes the dipolar energy. We haven't tested the orbital moments against measurements.", "The remaining notes are on the crystal's structure and ground state.", "r²SCAN puts the magnetic metals Cr, Fe and Co too low in energy beside many of their compounds, so one that has been made can seem unstable, most of all where that element is among its competing phases.", "r²SCAN can give a metal moments that are too large, or that the real one lacks, and can choose the wrong order."], "structure": {"cell": {"a": 5.148, "b": 5.28, "c": 7.318}, "sites": [["Hf", "4e", 0, 0.25, 0.6237], ["W", "4a", 0, 0, 0], ["Cr", "4c", 0.25, 0.25, 0.25]], "relaxed_in": "r²SCAN", "starting_structure": "a calculated one from the Alexandria database"}, "values": {"anisotropy_constant_MJ_per_m3": 1.44, "anisotropy_energy_meV_per_magnetic_atom": 0.45, "easy_axis": "c", "hard_axis": "b", "direction_is_clear_of_the_k_point_error": true, "orbital_moments_μB": {"spins along c": {"Cr": -0.047}, "spins along a": {"Cr": -0.056}}}, "ground_state": {"method": "r²SCAN", "program": "dft", "energy_above_hull_meV_per_atom": 63, "magnetic_order": "antiferromagnetic"}, "notes_on_the_results": {"notes": ["In the calculated order, spins are opposed in all of the Cr–Cr pairs at 2.57 Å. The real crystal's pattern can be another.", "Spin–orbit coupling is added to the collinear state by second variation. In r²SCAN the spin moments within atomic spheres are Cr ±1.07 μB.", "The easiest direction is c. Spins along a cost 0.45 meV per magnetic atom more, and along b, the hardest, 0.61. The barrier between the first two is K = 1.44 MJ/m³, to within about 0.08 from the k-points and how they are summed.", "In meV per magnetic atom, the energy along a less that along c is made of +0.42 from spin–orbit coupling in second variation with smearing, +0.02 from removing the smearing and +0.01 from the dipolar fields between the atoms (without a sample's shape). Half the change in each element's spin–orbit energy is Hf +0.26, W +0.17, Cr +0.00. That splits what two elements cause together equally between them, and would add up to the first part if second order were exact.", "Orbital moments are means over a site's atoms, projected on orthogonalised (Löwdin) atomic orbitals, in second variation, and positive where parallel to the atom's spin.", "The dipolar part is summed over the spin density of the run without spin–orbit coupling. It leaves out each atom's field on itself, taking an atom to be all the points that lie nearest to it.", "In its projected form, r²SCAN sees the spin density only along the direction that is being tested, so a tilt of the spins away from that direction has no exchange field. Symmetry lets the spins cant when they lie along some of these directions. The projected form leaves out the energy of that canting, which can exceed the whole anisotropy, and reverse its sign.", "The finest k-mesh has 2,744 points. The directions' energies are summed on it by tetrahedra, which have no smearing but converge more slowly with the k-mesh. The density, the spin and orbital moments and the elements' shares have a Gaussian smearing of 0.1 eV. The PAW data and the cutoff, of 528 eV, are the defaults of the DFT code."]}, "run_times": {"this_property": ["r²SCAN single point (6 atoms, 7×7×7 k-mesh, spin-polarised): 22 s on 4 vCPUs (Intel Xeon).", "NumPy and SciPy, dipolar sum over the spin density: 2 s on 4 vCPUs (Intel Xeon).", "r²SCAN single point with force-theorem magnetic anisotropy, continued from the converged state (6 atoms, 7×7×7 k-mesh, 14×14×14 k-mesh for the non-self-consistent bands, spin-polarised): 3.1 min on 4 vCPUs (Intel Xeon).", "Together these used 14 vCPU-minutes."]}}